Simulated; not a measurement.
{"formula": "NiRhGe", "space_group": "Pnma", "property": "plasma frequency and Fermi velocity", "method": {"name": "r²SCAN", "program": "The DFT code and BoltzTraP2 26.3.1", "known_error": "In our tests on 28 metals, its plasma frequencies missed the measured ones by 13% in the median and were mostly too high, most of all in the magnets Fe and FeSn, at 1.7 and 2.6 times the measured."}, "notes": ["BoltzTraP2 interpolated the bands from 570 irreducible k-points. The sums over the Fermi surface are at 300 K, without spin–orbit coupling. The plasma frequency is Drude's, unscreened. All electrons are taken to have one mean free path λ, which isn't calculated. Correlations that make electrons heavier are left out."], "values": {"plasma_frequency_eV": 2.7, "rms_fermi_velocity_1e5_m_per_s": 2.22, "resistivity_times_mean_free_path_1e-16_ohm_m2": 16.1, "lowest_plasma_frequency_eV": 2.3, "highest_plasma_frequency_eV": 3.12, "resistivity_times_mean_free_path_along_best_axis_1e-16_ohm_m2": 12.7, "resistivity_times_mean_free_path_along_worst_axis_1e-16_ohm_m2": 20.1}, "structure": {"cell": {"a": 5.718, "b": 3.742, "c": 7.175}, "sites": [["Ni", "4c", 0.1449, 0.25, 0.0576], ["Rh", "4c", 0.0405, 0.25, 0.683], ["Ge", "4c", 0.2457, 0.25, 0.375]], "relaxed_in": "r²SCAN", "starting_structure": "a calculated one from the Open Quantum Materials Database"}, "ground_state": {"method": "r²SCAN", "program": "dft", "energy_above_hull_meV_per_atom": 0, "magnetic_order": "none"}, "notes_on_the_results": {"notes": ["The plasma frequency is 3.12 eV along b, 2.61 along c and 2.30 along a, with a root mean square of 2.70. On their own k-mesh, these sums have 0.72 states per eV and atom at the Fermi level.", "The resistivity times λ is 12.7 × 10⁻¹⁶ Ω m² along b, 17.3 along c and 20.1 along a, with a harmonic mean of 16.1."]}, "run_times": {"this_property": ["r²SCAN single point with band energies, 5 runs (12 atoms, 280 k-points): from 10 s (bands at 96 k-points) to 21 s (bands at 320 k-points) on 16 vCPUs (AMD EPYC), summing to 84 s.", "BoltzTraP2, band interpolation and Boltzmann transport, 3 runs (12 atoms, 6 bands): from 3 s (236 irreducible k-points) to 5 s (570 irreducible k-points) on 4 vCPUs (AMD EPYC), summing to 13 s.", "Together these used 23 vCPU-minutes."]}}